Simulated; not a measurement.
{"formula": "KBi2", "space_group": "Fd-3m", "property": "shifts of the vibrations at Γ with pressure", "method": {"name": "harmonic modes at Γ, from force constants by displacements in r²SCAN+rVV10, in cells with 2% less and more volume, with the shape and atoms relaxed", "program": "The DFT code, with our own scripts for the modes and their slopes", "known_error": "In our only test on a metal, Sb, the slope was nearly twice the measured one, while in 14 insulators without moments, half of 62 measured slopes, all under 10 cm⁻¹ per GPa, were met within 0.4."}, "notes": ["A Grüneisen parameter is −d ln ν/d ln V, and a slope is that times the frequency over the bulk modulus, both at zero pressure and 0 K.", "Under 50 cm⁻¹ neither a Grüneisen parameter nor a slope counts as a value, since a small error in the forces can change them much.", "In our tests, two codes' Grüneisen parameters differed by up to 0.15 for lines above 170 cm⁻¹, and mostly by up to 0.4 for those from 90 to 150, and none under 90 was compared. For a line near 90 cm⁻¹ that pressure softens fast, they were −5.9 and −4.4.", "In our tests on 20 non-magnetic metals in r²SCAN, 1.5 times the k-points along each axis changed the highest line's Grüneisen parameter by 3% or less in 18, and by 10 and 14% in the other two.", "The k-points can move a metal's low modes far: in our tests a denser mesh raised one by half in one metal, and made a large imaginary one real in another.", "The vibrations are calculated without spin–orbit coupling, which can shift them with such heavy atoms."], "caution": "Some of these results are doubtful; see the notes after them.", "structure": {"origin_choice": 2, "cell": {"a": 9.459}, "sites": [["K", "8a", 0.125, 0.125, 0.125], ["Bi", "16d", 0.5, 0.5, 0.5]], "relaxed_in": "r²SCAN+rVV10", "starting_structure": "a calculated one from the Materials Project"}, "values": {"highest_mode_slope_cm-1_per_GPa": 4.5, "highest_mode_gruneisen_parameter": 1.6, "least_gruneisen_parameter_of_modes_from_50_cm-1": 1.6, "modes": [{"frequency_cm-1": 27, "symmetry": "T2u", "allowed_in": "neither Raman nor infrared", "gruneisen_parameter": null, "slope_cm-1_per_GPa": null, "kinetic_energy_and_motion": "Bi 100%"}, {"frequency_cm-1": 45, "symmetry": "Eu", "allowed_in": "neither Raman nor infrared", "gruneisen_parameter": null, "slope_cm-1_per_GPa": null, "kinetic_energy_and_motion": "Bi 100%"}, {"frequency_cm-1": 49, "symmetry": "T1u", "allowed_in": "infrared", "gruneisen_parameter": null, "slope_cm-1_per_GPa": null, "kinetic_energy_and_motion": "Bi 96%"}, {"frequency_cm-1": 91, "symmetry": "T1u", "allowed_in": "infrared", "gruneisen_parameter": 2.1, "slope_cm-1_per_GPa": 5.5, "kinetic_energy_and_motion": "K 88%"}, {"frequency_cm-1": 93, "symmetry": "A2u", "allowed_in": "neither Raman nor infrared", "gruneisen_parameter": 3.9, "slope_cm-1_per_GPa": 10.4, "kinetic_energy_and_motion": "Bi 100%"}, {"frequency_cm-1": 99, "symmetry": "T2g", "allowed_in": "Raman", "gruneisen_parameter": 1.6, "slope_cm-1_per_GPa": 4.5, "kinetic_energy_and_motion": "K 100%"}], "bulk_modulus_GPa": 35}, "ground_state": {"method": "r²SCAN+rVV10", "program": "dft", "energy_above_hull_meV_per_atom": 0, "magnetic_order": "none"}, "notes_on_the_results": {"notes": ["If it's really a metal, free electrons largely hide the infrared lines.", "A separate calculation of its harmonic spectrum, by frozen waves, found no imaginary mode at its own wavevectors.", "The remaining notes are on the crystal's structure and ground state.", "Learned potentials relaxed some other structures of this formula and put them higher, and DFT didn't calculate them, so one may still be lower."]}, "run_times": {"this_property": ["r²SCAN+rVV10 relaxation in a fixed cell, 3 runs (6 atoms, 432 k-points, 1 step): 3 to 5 s each on 16 vCPUs, summing to 13 s.", "r²SCAN+rVV10 finite-difference Γ-point phonons with their ground state, 3 runs (6 atoms, 432 k-points): 48 to 90 s each on 16 vCPUs, summing to 3.4 min.", "Together these used 58 vCPU-minutes."]}}